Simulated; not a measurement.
{"material": "amorphous Ta₇₀Hf₁₇Ti₁₃ oxide", "nominal_atomic_percent": {"Hf": 5.07, "O": 70.15, "Ta": 20.9, "Ti": 3.88}, "how_its_cells_were_made": "The learned potential PET-MAD-S 1.6 cooled 6 melts of about 100 atoms (starting temperature 4100 to 4500 K) at 89 to 98 K/ps, with its pressure corrected to DFT's, to 45% of their starting temperature, and then to 300 K in a few ps. VASP, in r²SCAN+rVV10 without spin, then relaxed each glass's atoms and volume at 0 K. Springs kept the hot anions from pairing. So fast a quench leaves more disorder than a real glass has, and the composition may really crystallise or unmix.", "cell": "Number 4 of 5. One cell's values scatter about the glass's.", "atoms_in_the_cell": {"Hf": 5, "O": 68, "Ta": 20, "Ti": 4}, "structure": {"method": "A learned potential's quench, last relaxed in r²SCAN+rVV10 by our DFT code.", "cubic_cell_side_angstrom": 10.809, "positions_angstrom": {"Hf": [[1.65, 9.82, 0.75], [5.28, 6.53, 10.8], [8.84, 10.8, 6.36], [5.56, 5.4, 3.83], [8.41, 5.95, 8.34]], "O": [[4.75, 5.91, 8.73], [9.64, 6.59, 9.74], [10.41, 10.35, 4.86], [2.68, 4.6, 7.59], [0.01, 6.08, 1.33], [5.77, 4.52, 0.13], [6.75, 10.65, 6.27], [7.6, 9.75, 2.62], [7.18, 6.95, 6.93], [1.89, 8.52, 4.75], [10.35, 6.03, 4.51], [1.9, 5.79, 2.88], [0.2, 0.45, 10.35], [8.9, 9.12, 10.54], [2.53, 7.38, 7.87], [9.37, 1.16, 2.27], [7.34, 6.43, 4.21], [7.53, 4.33, 9.12], [1.24, 2.2, 8.55], [6.41, 10.67, 0.05], [6.99, 7.04, 9.76], [10.09, 1.58, 6.93], [8.22, 0.62, 4.44], [9.4, 3.1, 4.44], [2.56, 8.57, 2.07], [1.93, 9.96, 9.35], [6.85, 9.37, 8.41], [4.53, 4.17, 2.73], [9.06, 8.22, 3.86], [2.36, 0.57, 4.27], [3.66, 2.6, 10.06], [9.84, 6.83, 7.07], [8.5, 8.84, 6.14], [2.44, 5.98, 5.45], [5.07, 4.86, 5.87], [10.56, 9.4, 1.86], [6.07, 6.24, 2.05], [1.13, 0.94, 1.77], [0.05, 3.46, 0.81], [6.08, 8.31, 0.99], [4.64, 8.18, 6.97], [4.52, 2.63, 7.23], [0.5, 4.06, 6.22], [1.5, 3.27, 3.95], [3.96, 1.79, 2.24], [8.41, 4.99, 6.23], [8.53, 7.22, 1.57], [6.29, 8.82, 4.66], [3.55, 10.63, 0.56], [4.95, 10.21, 2.98], [0.99, 8.14, 10.71], [5.71, 2.21, 0.73], [1.71, 10.46, 6.96], [6.6, 1.27, 2.74], [4.29, 8.26, 9.9], [9.88, 10.16, 8.03], [4.37, 7.03, 3.93], [8.0, 3.38, 1.55], [6.29, 1.95, 9.1], [5.32, 1.47, 4.97], [6.74, 3.59, 4.21], [7.57, 2.47, 6.6], [8.77, 2.0, 10.28], [1.22, 5.0, 9.8], [9.89, 4.16, 8.18], [2.32, 3.41, 1.5], [4.28, 10.71, 8.27], [3.4, 5.47, 0.52]], "Ta": [[7.11, 9.0, 10.24], [2.23, 1.89, 2.93], [1.47, 5.02, 0.87], [1.0, 4.0, 8.22], [8.02, 2.49, 3.15], [5.86, 2.97, 5.95], [3.79, 6.07, 7.22], [4.26, 3.54, 0.96], [6.34, 10.75, 4.24], [10.09, 7.6, 0.38], [7.23, 7.75, 2.69], [8.91, 6.95, 5.48], [10.2, 1.76, 0.68], [3.4, 9.0, 8.51], [1.14, 5.06, 4.59], [9.36, 3.36, 6.33], [6.47, 8.69, 6.65], [7.15, 3.05, 10.37], [0.57, 0.33, 8.39], [5.13, 0.36, 1.36]], "Ti": [[1.4, 10.14, 5.2], [4.54, 1.67, 8.76], [2.72, 7.46, 3.46], [9.41, 9.92, 3.17]]}}, "density": {"method": "The volume that VASP's r²SCAN+rVV10 gave after the learned potential's quench.", "known_error": "It was 4% from the measured density (root mean square) in 45 oxide glasses and dense films.", "g_per_cm3": 7.61}, "thermal_conductivity": {"method": "Calculated by the harmonic theory of Allen and Feldman, in r²SCAN+rVV10 without spin, by our plane-wave PAW DFT code. That relaxed the cell's atoms again at its volume, to 0.003 eV/Å, and found its force constants by perturbation theory, at 500 eV and Γ. They were interpolated to 4×4×4 wavevectors, with the long-ranged forces of the Born charges. A mode's diffusivity sums its couplings to the others by the heat flux, and we gave that sum's delta function a Gaussian's standard deviation of 1.2 meV, which is four spacings of the lower half of the modes. The modes have Bose–Einstein statistics, and the structure is frozen at every temperature. Anharmonicity, the long free paths of sound waves, any electrons' heat and a film's interfaces are left out.", "known_error": "It usually reads low, and it failed its check on films. For about 55 bulk oxide glasses at room temperature, it gave a median 0.8 of the measured value, and 0.65 to 1.1 for eight in ten. About a quarter of those were measured as diffusivities, which we multiplied by our own heat capacities. For 19 oxide and nitride films the median was 0.8 too, but that range was 0.5 to 1.6, and it predicted the changes between one laboratory's films no better than assuming none. In–Zn and In–Ga–Zn oxides read 0.45 to 0.75, and no oxide of Hf or Zr could be checked. Other temperatures are nearly unchecked, and the cold values can be much lower still, as Si₃N₄'s was at 100 K.", "at_300_k_w_per_m_k": 0.742, "along_x_y_and_z_at_300_k_w_per_m_k": [0.657, 0.785, 0.784], "by_temperature_w_per_m_k": {"100 K": 0.367, "150 K": 0.504, "200 K": 0.606, "250 K": 0.683, "300 K": 0.742, "400 K": 0.821, "500 K": 0.867, "600 K": 0.897}}, "dielectric_response": {"method": "Perturbation theory in r²SCAN+rVV10 by our DFT code, on a shifted 2×2×2 mesh, with the ions' part from the harmonic modes at Γ. One soft mode can dominate that part in a cell.", "known_error": "These weren't themselves checked against measurements. In 356 oxide cells both constants were a median 2% above those of a method in VASP, whose static constant erred by about 25% against measured oxides. That one was 1.6 to 1.8 times too high for five of nine films with much La or Zr, and only 0.4 to 0.6 of the four highest measured constants, those of Nb₂O₅, SrTa₂O₆, LaLuO₃ and a bismuth borate.", "electronic_dielectric_constant": 4.5, "static_dielectric_constant": 20.2, "mean_born_charges_e": {"Hf": 5.62, "O": -2.49, "Ta": 6.12, "Ti": 4.62}}, "notes_on_the_results": {"remarks": ["One melt gave no relaxation. The relaxation stalled."]}, "run_times": ["r²SCAN+rVV10 relaxation, perturbation theory with a field and Allen–Feldman sums in our DFT code (97 atoms): 679 s on 16 vCPUs (AMD EPYC)."]}